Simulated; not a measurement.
{"molecule": "Ti(OMe)4(NHMe2)", "what": "The cross section and rate for the ionisation of (dimethylamine)tetramethoxotitanium by electrons, with its polarisability, in the gas", "formula": "C6H19NO4Ti", "ligands": {"OMe": "methoxo", "NHMe2": "dimethylamine"}, "about": "Each species is calculated as one molecule in vacuum, in its lowest form found. Molecules are chosen to fill series, and some have never been made.", "series": ["The ions of M(OMe)4(NHMe2), in the gas", "The ions of Ti(NHMe2)X4, in the gas", "The ions of Ti(OMe)4L (L neutral), in the gas"], "method": {"structure": "The lowest form found of the neutral, a singlet, from starts that the learned potential OrbMol-v2 proposed. It was relaxed in ωB97X-D3(BJ), in PySCF.", "cross_section": "The binary-encounter-Bethe (BEB) model of Kim and Rudd (Phys. Rev. A 50, 3954), a formula with no fitted constant, on the binding and kinetic energies of Hartree–Fock orbitals from PySCF 2.15.1. Those are in def2-TZVP. The level with the largest share (94%) of the orbital that ωB97X-D3(BJ)'s ion lacks is moved to ωB97M-V's vertical ionisation energy, as is any that lies above that, and the others keep Hartree–Fock's energies, which are often too deep. The rates depend strongly on those levels, so they're rougher than the peak. It's the total over all the ions that a collision gives, but leaves out excitation followed by autoionisation. Orbitals of like energies are listed together. Atoms beyond Ne have that basis uncontracted, and SBKJC core potentials, after Huo and Kim (Chem. Phys. Lett. 319, 576). Ionisation from those cores is left out.", "on_G₀W₀'s_levels": "The same sum, on ωB97X-D3(BJ)'s orbitals in that basis, with their binding energies from PySCF's G₀W₀ (density-fitted, by analytic continuation), and with no level moved. Each estimates a band of the photoelectron spectrum, without spin–orbit coupling, though beyond about 20 eV a real band often breaks up into satellites. Levels that DFT puts deeper than 40 eV only keep DFT's energies, and are marked so. A level's make-up is Löwdin's, in the free atoms' orbitals.", "dipole_and_polarisability": "ωB97M-V without its VV10 term, in PySCF, with all electrons in x2c-TZVPPall and diffuse functions. The polarisability is the electronic part alone, from the dipole in small static fields."}, "checks_against_measurements": ["On 1 measured peak cross section of a transition metal's compound, BEB on Hartree–Fock's levels is off by 0.30 Å² (2.0%), but that is too few to judge. BEB on G₀W₀'s levels is off by 9.7%.", "The rates, and the cross sections away from the peak, aren't checked.", "On 23 measured first photoelectron bands of transition metals' compounds (mostly closed shells), G₀W₀ is off by a mean of 0.25 eV (2.6%) and at most 0.7 eV, which passes the limit of 5% that was set beforehand. Their deeper levels aren't checked.", "On 16 measured polarisabilities (of hydrides, halides, three metallocenes and OsO4), ωB97M-V is off by a mean of 0.31 Å³ (3.6%), which passes the limit of 6% that was set beforehand, as do its trends. It had no case like this one, so this counts as unchecked."], "vertical_ionisation_energy_eV": {"ωB97M-V": 9.2, "PBE0-D3(BJ)": 8.68, "r²SCAN-D4": 8.24, "B2GP-PLYP-D3(BJ)": 9.27}, "Hartree–Fock_orbitals_[binding_eV,kinetic_eV,electrons]": [[11.0, 54.6, 4, "moved to the ionisation energy"], [11.4, 55.0, 2], [11.7, 51.0, 4], [11.9, 50.5, 2], [12.3, 48.4, 6], [14.3, 33.2, 4], [15.1, 27.7, 2], [15.4, 45.1, 2], [15.6, 36.5, 2], [15.9, 42.5, 4], [15.9, 46.8, 2], [16.4, 36.6, 4], [16.4, 48.0, 2], [16.8, 39.6, 8], [17.1, 34.2, 2], [17.7, 30.2, 2], [18.8, 31.9, 2], [23.8, 38.4, 2], [24.2, 43.1, 8], [26.2, 37.2, 2], [33.5, 47.6, 2], [35.2, 71.4, 8], [52.5, 66.2, 6], [82.8, 37.8, 2], [306.4, 436.0, 12], [424.1, 601.9, 2], [558.3, 794.4, 8]], "BEB_cross_section_Å²": {"10 eV": 0.179, "12 eV": 0.73, "15 eV": 2.78, "20 eV": 8.23, "30 eV": 17.4, "50 eV": 25.8, "70 eV": 28.3, "100 eV": 28.3, "200 eV": 23.4, "500 eV": 14.2, "1000 eV": 8.69}, "its_peak": {"eV": 84, "Å²": 28.6}, "BEB_rate_coefficient_for_Maxwellian_electrons_m³_per_s": {"kT = 2 eV": {"value": 5e-16, "with_the_methods'_highest_and_lowest_ionisation_energies": [4.9e-16, 7.5e-16]}, "kT = 3 eV": {"value": 4.2e-15, "with_the_methods'_highest_and_lowest_ionisation_energies": [4.2e-15, 5.3e-15]}, "kT = 5 eV": {"value": 3e-14, "with_the_methods'_highest_and_lowest_ionisation_energies": [3e-14, 3.4e-14]}, "kT = 10 eV": {"value": 1.7e-13, "with_the_methods'_highest_and_lowest_ionisation_energies": [1.7e-13, 1.8e-13]}}, "on_G₀W₀'s_levels": {"G₀W₀_levels_[binding_eV,kinetic_eV,electrons,make-up]": [[9.5, 58.5, 4, "67% O 2p"], [9.8, 59.2, 2, "75% O 2p"], [10.1, 54.9, 4, "62% O 2p"], [10.4, 53.7, 2, "64% O 2p"], [10.7, 54.8, 4, "50% O 2p"], [11.0, 49.3, 2, "28% O 2p, 21% N 2p"], [13.4, 33.9, 4, "48% C 2p, 36% H 1s"], [14.1, 45.6, 2, "38% O 2p, 36% C 2p"], [14.2, 28.3, 2, "60% C 2p, 37% H 1s"], [14.3, 34.8, 2, "50% C 2p, 26% H 1s"], [14.4, 44.5, 2, "39% O 2p, 36% C 2p"], [14.5, 44.3, 4, "37% C 2p, 36% O 2p"], [14.7, 51.8, 2, "47% O 2p, 27% C 2p"], [15.0, 37.3, 8, "44% C 2p, 27% O 2p"], [15.3, 38.6, 4, "41% C 2p, 28% O 2p"], [15.6, 33.3, 2, "45% C 2p, 21% H 1s"], [16.1, 29.8, 2, "45% C 2p, 21% H 1s"], [17.2, 32.6, 2, "34% C 2p, 33% N 2p"], [21.2, 41.5, 2, "35% H 1s, 30% C 2s"], [21.4, 44.7, 8, "36% C 2s, 32% H 1s"], [23.2, 38.3, 2, "48% C 2s, 31% H 1s"], [28.7, 48.6, 2, "46% N 2s, 20% C 2s"], [29.4, 71.3, 8, "64% O 2s"], [44.6, 64.9, 6, "96% Ti 3p", "DFT's"], [69.9, 37.1, 2, "96% Ti 3s", "DFT's"], [280.3, 435.6, 12, "99% C 1s", "DFT's"], [392.8, 601.4, 2, "100% N 1s", "DFT's"], [522.0, 793.8, 8, "100% O 1s", "DFT's"]], "BEB_cross_section_Å²": {"10 eV": 0.119, "12 eV": 1.49, "15 eV": 4.26, "20 eV": 11.3, "30 eV": 21.7, "50 eV": 30.7, "70 eV": 33.1, "100 eV": 32.8, "200 eV": 26.7, "500 eV": 16.0, "1000 eV": 9.79}, "its_peak": {"eV": 80, "Å²": 33.3}, "BEB_rate_coefficient_for_Maxwellian_electrons_m³_per_s": {"kT = 2 eV": 7.7e-16, "kT = 3 eV": 6.3e-15, "kT = 5 eV": 4.1e-14, "kT = 10 eV": 2.2e-13}, "agreement": "Its first level, at 9.46 eV, is 3% above ωB97M-V's vertical ionisation energy. Its peak is 16% above that on Hartree–Fock's levels, and its rate at kT = 3 eV is 47% above theirs."}, "in_ωB97M-V": {"dipole_moment_D": 1.77, "mean_polarisability_Å³": 21.4}, "atoms_in_ωB97X-D3(BJ)_Å": "Ti 0.000 0.000 0.000; C -2.378 0.942 -1.452; O -1.031 0.548 -1.413; H -2.951 0.520 -0.605; H -2.469 2.043 -1.409; H -2.846 0.599 -2.392; C 1.738 -2.364 0.286; O 1.264 -1.255 -0.433; H 1.898 -3.218 -0.395; H 1.026 -2.675 1.072; H 2.703 -2.133 0.774; C -0.373 1.035 2.763; O 0.188 1.049 1.475; H -0.908 1.981 2.958; H -1.084 0.197 2.870; H 0.420 0.926 3.525; C -1.873 -2.230 0.199; O -1.217 -1.129 0.770; H -2.446 -1.933 -0.699; H -2.574 -2.675 0.926; H -1.152 -3.010 -0.108; C 1.030 2.826 -1.023; N 1.551 1.459 -0.929; C 2.842 1.401 -0.236; H 0.097 2.816 -1.602; H 0.810 3.185 -0.007; H 1.751 3.515 -1.499; H 1.655 1.075 -1.864; H 3.594 2.063 -0.701; H 3.208 0.366 -0.247; H 2.690 1.709 0.808", "run_times": ["ωB97X-D3(BJ) relaxations of a neutral species, with its vibrations, and its single points in four functionals and with spin–orbit coupling, and its ions at that structure, its Hartree–Fock orbitals and its dipole in small fields, in PySCF (31 atoms): 3,623 s on 16 vCPUs (AMD EPYC).", "ωB97X-D3(BJ) single points of a neutral and its cation, with the neutral's Hartree–Fock orbitals and G0W0 levels, in PySCF (31 atoms): 766 s on 16 vCPUs (AMD EPYC)."]}